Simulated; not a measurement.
{"formula": "SrCaIrO6", "space_group": "P-31c", "property": "plasma frequency and Fermi velocity", "method": {"name": "r²SCAN", "program": "The DFT code and BoltzTraP2 26.3.1", "known_error": "In our tests on 28 metals, its plasma frequencies missed the measured ones by 13% in the median and were mostly too high, most of all in the magnets Fe and FeSn, at 1.7 and 2.6 times the measured."}, "notes": ["BoltzTraP2 interpolated the bands from 1899 irreducible k-points. The sums over the Fermi surface are at 300 K, without spin–orbit coupling. The plasma frequency is Drude's, unscreened. All electrons are taken to have one mean free path λ, which isn't calculated. Correlations that make electrons heavier are left out.", "These are the figures of the magnetic order that is given, and can change much with that order.", "The remaining notes are on the crystal's structure and ground state.", "Without a U, r²SCAN can turn an insulating oxide or halide with moments into a metal.", "The magnetic orders were compared without spin–orbit coupling, which is strong on Ir, and can change which is lowest.", "r²SCAN can give a metal moments that are too large, or that the real one lacks, and can choose the wrong order."], "caution": "The crystal's structure or ground state is in some doubt; see the notes after the results.", "values": {"plasma_frequency_eV": 0.89, "rms_fermi_velocity_1e5_m_per_s": 0.98, "resistivity_times_mean_free_path_1e-16_ohm_m2": 66.2, "spin_polarisation_of_current_percent": 99}, "structure": {"cell": {"a": 5.594, "c": 9.994}, "sites": [["Sr", "2b", 0, 0, 0], ["Ca", "2c", "1/3", "2/3", 0.25], ["Ir", "2d", "2/3", "1/3", 0.25], ["O", "12i", 0.0579, 0.3944, 0.6434]], "relaxed_in": "r²SCAN", "starting_structure": "a calculated one from the Alexandria database"}, "ground_state": {"method": "r²SCAN", "program": "dft", "energy_above_hull_meV_per_atom": 164, "magnetic_order": "ferromagnetic"}, "notes_on_the_results": {"notes": ["The resistivity times λ is 65.0 × 10⁻¹⁶ Ω m² in the ab plane and 68.8 along c, with a harmonic mean of 66.2.", "The mean plasma frequency is 0.89 eV for the majority spin and 0.05 eV for the minority spin, which add in squares. In these sums the two spins have 0.47 and 0.00 states per eV and atom. With one relaxation time, the current's spin polarisation is 99%, in favour of the majority spin.", "The remaining notes are on the crystal's structure and ground state.", "The Ir ions lie on a symmetry axis and, by a rough count from the net moment, may have their d level partly filled. Uniform strains that split it led to no clearly lower state, but no run started from a Jahn–Teller distortion that alternates from ion to ion. So r²SCAN could have missed a gap that needs such a distortion, or an order of the orbitals or charges."]}, "run_times": {"this_property": ["r²SCAN single point with band energies, 11 runs (18 atoms, 384 k-points, spin-polarised): from 21 s (bands at 44 k-points) to 62 s (bands at 633 k-points) on 16 vCPUs (AMD EPYC), summing to 9.2 min.", "BoltzTraP2, band interpolation and Boltzmann transport, 5 runs (18 atoms, 10 bands): from 5 s (44 irreducible k-points) to 34 s (1,899 irreducible k-points) on 4 vCPUs (AMD EPYC), summing to 57 s.", "Together these used 2.5 vCPU-hours."]}}